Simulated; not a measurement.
{"series": "Binding of C₂H₄NO₂⁻, to give In(III) with n × glycinate, at a net charge of +3 − n", "what_changes": "the number of ligands, n", "about": "These values are gathered from the members' own records, and the series may have further members that aren't given here. A pair of members is compared in the methods that have both. The methods disagree on it if two put it in opposite orders, each by more than any stated margin, and it's otherwise too close to tell if one is within that margin. Signs are counted likewise. A percentage is null where the mean size is within the margin. Agreement between methods doesn't show that they're right.", "quantities": [{"quantity": "log₁₀ K of binding, with 12 outer waters", "methods_and_checks": ["Single points in def2-TZVPD and SMD water, with any CCSD(T) in a local approximation (DLPNO) and near its basis limit, on B3LYP-D4's structures and vibrations of the lowest forms that a learned potential proposed, at 25 °C. Any CCSD(T) has ωB97M-V's outer waters. All methods share their arrangements, which scatter by about 6 kJ/mol a solute, so small differences between members may be chance. Against 553 binding constants that were measured, or follow from measured constants, ωB97M-V's values with 12 outer waters were 2.5 powers of ten off on average (50% of their mean size), with a mean error of +1.8. The other methods' average misses were: PBE0-D3(BJ) 3.3, r²SCAN-D4 2.9, CCSD(T) 2.5 (on 131). Between like-charged cases that differ only in the ion or the ligand, the 2741 changes were off by 67% of their measured mean size, and 92% of the 1754 of a power of ten or more had the right sign. Within one oxidation state, the 2708 changes were off by 67% of their measured mean size, and 92% of the 1736 of a power of ten or more had the right sign. The check of ωB97M-V, whose marks were 2 powers of ten, 50% and 85%, was missed."], "members": [{"member": "n = 1", "note": "[In(H₂O)₆]³⁺ + C₂H₄NO₂⁻ ⇌ [In(C₂H₄NO₂)(H₂O)₄]²⁺ + 2 H₂O.", "ωB97M-V": 9.1, "PBE0-D3(BJ)": 9.5, "r²SCAN-D4": 7.6, "CCSD(T)": 10.9}, {"member": "n = 2", "note": "[In(C₂H₄NO₂)(H₂O)₄]²⁺ + C₂H₄NO₂⁻ ⇌ [In(C₂H₄NO₂)₂(H₂O)₂]⁺ + 2 H₂O.", "ωB97M-V": 7.2, "PBE0-D3(BJ)": 8.7, "r²SCAN-D4": 7.1, "CCSD(T)": 8.5}, {"member": "n = 3", "note": "[In(C₂H₄NO₂)₂(H₂O)₂]⁺ + C₂H₄NO₂⁻ ⇌ [In(C₂H₄NO₂)₃] + 2 H₂O.", "ωB97M-V": 7.1, "PBE0-D3(BJ)": 6.3, "r²SCAN-D4": 5.2}], "agreement": {"margin": 0.5, "all methods": {"on_each_member's_sign": {"agree": 3, "disagree": 0}, "on_each_pair's_order": {"agree": 1, "disagree": 0, "too_close_to_tell": 2}}, "PBE0-D3(BJ) against ωB97M-V": {"on_each_member's_sign": {"agree": 3, "disagree": 0}, "on_each_pair's_order": {"agree": 2, "disagree": 0, "too_close_to_tell": 1}, "mean_difference": 0.367, "mean_absolute_difference_as_percent_of_the_mean_size": 11.5, "mean_absolute_difference_in_changes_between_members_as_percent_of_their_mean_size": 115.0}, "r²SCAN-D4 against ωB97M-V": {"on_each_member's_sign": {"agree": 3, "disagree": 0}, "on_each_pair's_order": {"agree": 1, "disagree": 0, "too_close_to_tell": 2}, "mean_difference": -1.17, "mean_absolute_difference_as_percent_of_the_mean_size": 15.0, "mean_absolute_difference_in_changes_between_members_as_percent_of_their_mean_size": 90.0}, "CCSD(T) against ωB97M-V": {"on_each_member's_sign": {"agree": 2, "disagree": 0}, "on_each_pair's_order": {"agree": 1, "disagree": 0}, "mean_difference": 1.55, "mean_absolute_difference_as_percent_of_the_mean_size": 19.0, "mean_absolute_difference_in_changes_between_members_as_percent_of_their_mean_size": 26.3}}}, {"quantity": "log₁₀ K of binding, with no outer waters", "methods_and_checks": ["Single points in def2-TZVPD and SMD water, with any CCSD(T) in a local approximation (DLPNO) and near its basis limit, on B3LYP-D4's structures and vibrations of the lowest forms that a learned potential proposed, at 25 °C. Each species' form was chosen by ωB97M-V, allowing for outer waters, and so needn't be its lowest without them, or in another method. Against 553 binding constants that were measured, or follow from measured constants, ωB97M-V's values with no outer waters were 9.3 powers of ten off on average (185% of their mean size), with a mean error of +9.3. The other methods' average misses were: PBE0-D3(BJ) 10.0, r²SCAN-D4 10.1, LC-ωPBE-D3(BJ) 10.4, CCSD(T) 9.1 (on 188). Between like-charged cases that differ only in the ion or the ligand, the 2741 changes were off by 121% of their measured mean size, and 93% of the 1754 of a power of ten or more had the right sign. Within one oxidation state, the 2708 changes were off by 120% of their measured mean size, and 93% of the 1736 of a power of ten or more had the right sign. The check of ωB97M-V, whose marks were 2 powers of ten, 50% and 85%, was missed."], "members": [{"member": "n = 1", "note": "[In(H₂O)₆]³⁺ + C₂H₄NO₂⁻ ⇌ [In(C₂H₄NO₂)(H₂O)₄]²⁺ + 2 H₂O.", "ωB97M-V": 19.6, "PBE0-D3(BJ)": 20.7, "r²SCAN-D4": 19.9, "LC-ωPBE-D3(BJ)": 20.9, "CCSD(T)": 21.5}, {"member": "n = 2", "note": "[In(C₂H₄NO₂)(H₂O)₄]²⁺ + C₂H₄NO₂⁻ ⇌ [In(C₂H₄NO₂)₂(H₂O)₂]⁺ + 2 H₂O.", "ωB97M-V": 16.3, "PBE0-D3(BJ)": 17.1, "r²SCAN-D4": 16.4, "LC-ωPBE-D3(BJ)": 17.6, "CCSD(T)": 17.6}, {"member": "n = 3", "note": "[In(C₂H₄NO₂)₂(H₂O)₂]⁺ + C₂H₄NO₂⁻ ⇌ [In(C₂H₄NO₂)₃] + 2 H₂O.", "ωB97M-V": 14.9, "PBE0-D3(BJ)": 15.5, "r²SCAN-D4": 14.7, "LC-ωPBE-D3(BJ)": 16.2}], "agreement": {"margin": 0.5, "all methods": {"on_each_member's_sign": {"agree": 3, "disagree": 0}, "on_each_pair's_order": {"agree": 3, "disagree": 0}}, "PBE0-D3(BJ) against ωB97M-V": {"on_each_member's_sign": {"agree": 3, "disagree": 0}, "on_each_pair's_order": {"agree": 3, "disagree": 0}, "mean_difference": 0.833, "mean_absolute_difference_as_percent_of_the_mean_size": 4.9, "mean_absolute_difference_in_changes_between_members_as_percent_of_their_mean_size": 10.6}, "r²SCAN-D4 against ωB97M-V": {"on_each_member's_sign": {"agree": 3, "disagree": 0}, "on_each_pair's_order": {"agree": 3, "disagree": 0}, "mean_difference": 0.0667, "mean_absolute_difference_as_percent_of_the_mean_size": 1.2, "mean_absolute_difference_in_changes_between_members_as_percent_of_their_mean_size": 10.6}, "LC-ωPBE-D3(BJ) against ωB97M-V": {"on_each_member's_sign": {"agree": 3, "disagree": 0}, "on_each_pair's_order": {"agree": 3, "disagree": 0}, "mean_difference": 1.3, "mean_absolute_difference_as_percent_of_the_mean_size": 7.7, "mean_absolute_difference_in_changes_between_members_as_percent_of_their_mean_size": 0.0}, "CCSD(T) against ωB97M-V": {"on_each_member's_sign": {"agree": 2, "disagree": 0}, "on_each_pair's_order": {"agree": 1, "disagree": 0}, "mean_difference": 1.6, "mean_absolute_difference_as_percent_of_the_mean_size": 8.9, "mean_absolute_difference_in_changes_between_members_as_percent_of_their_mean_size": 18.2}}}, {"quantity": "the product's shortest bond from the centre to that ligand, in Å", "methods_and_checks": ["B3LYP-D4 in C-PCM water, with no outer waters. Each species' form was chosen by ωB97M-V, allowing for outer waters, and so needn't be its lowest without them, or in another method."], "members": [{"member": "n = 1", "note": "In [In(C₂H₄NO₂)(H₂O)₄]²⁺.", "B3LYP-D4": 2.143}, {"member": "n = 2", "note": "In [In(C₂H₄NO₂)₂(H₂O)₂]⁺.", "B3LYP-D4": 2.176}, {"member": "n = 3", "note": "In [In(C₂H₄NO₂)₃].", "B3LYP-D4": 2.199}]}]}